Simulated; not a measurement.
{"formula": "WRh5", "space_group": "Cmmm", "property": "plasma frequency and Fermi velocity", "method": {"name": "r²SCAN", "program": "The DFT code and BoltzTraP2 26.3.1", "known_error": "In our tests on 28 metals, its plasma frequencies missed the measured ones by 13% in the median and were mostly too high, most of all in the magnets Fe and FeSn, at 1.7 and 2.6 times the measured."}, "notes": ["BoltzTraP2 interpolated the bands from 1017 irreducible k-points. The sums over the Fermi surface are at 300 K, without spin–orbit coupling. The plasma frequency is Drude's, unscreened. All electrons are taken to have one mean free path λ, which isn't calculated. Correlations that make electrons heavier are left out."], "structure": {"cell": {"a": 3.832, "b": 11.38, "c": 3.854}, "sites": [["W", "2a", 0, 0, 0], ["Rh", "2c", 0.5, 0, 0.5], ["Rh", "4i", 0, 0.3402, 0], ["Rh", "4j", 0, 0.1651, 0.5]], "relaxed_in": "r²SCAN", "starting_structure": "a calculated one from the Alexandria database"}, "values": {"plasma_frequency_eV": 5.35, "rms_fermi_velocity_1e5_m_per_s": 4.66, "resistivity_times_mean_free_path_1e-16_ohm_m2": 8.72, "lowest_plasma_frequency_eV": 4.57, "highest_plasma_frequency_eV": 5.98, "resistivity_times_mean_free_path_along_best_axis_1e-16_ohm_m2": 7.0, "resistivity_times_mean_free_path_along_worst_axis_1e-16_ohm_m2": 12.1}, "ground_state": {"method": "r²SCAN", "program": "dft", "energy_above_hull_meV_per_atom": 0, "magnetic_order": "none"}, "notes_on_the_results": {"notes": ["The plasma frequency is 5.98 eV along c, 5.41 along a and 4.57 along b, with a root mean square of 5.35. On their own k-mesh, these sums have 0.71 states per eV and atom at the Fermi level.", "The resistivity times λ is 7.00 × 10⁻¹⁶ Ω m² along c, 8.41 along a and 12.1 along b, with a harmonic mean of 8.72."]}, "run_times": {"this_property": ["r²SCAN single point with band energies, 4 runs (6 atoms, 540 k-points): from 16 s (bands at 156 k-points) to 26 s (bands at 320 k-points) on 4 vCPUs (AMD EPYC), summing to 83 s.", "r²SCAN single point with band energies (6 atoms, 540 k-points, bands at 1,017 k-points): 14 s on 16 vCPUs (AMD EPYC).", "BoltzTraP2, band interpolation and Boltzmann transport, 3 runs (6 atoms, 8 bands): from 5 s (156 irreducible k-points) to 9 s (1,017 irreducible k-points) on 4 vCPUs (AMD EPYC), summing to 20 s.", "Together these used 11 vCPU-minutes."]}}